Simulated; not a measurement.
{"formula": "Hf3ZrO8", "space_group": "P1", "property": "phonon spectrum", "method": {"name": "harmonic phonons by finite displacements in r²SCAN", "program": "The DFT code for the forces and phonopy 4.13 for the interpolation, with our own scripts for the force constants and sums", "known_error": "In our tests of r²SCAN on insulators without moments, the highest optical frequency at Γ, without any longitudinal shift, was typically 1.3% from the measured one (91 crystals) and the entropy at 298 K 1.2% (62), with nine in ten within about 6 and 4%, but one soft polar mode was 30% too low."}, "notes": ["The force constants are from frozen waves at 12 distinct wavevectors, on a superlattice that is at least 10 Å across.", "The LO–TO splitting is from Born charges and ε∞ found by perturbation theory with r²SCAN.", "The optical frequencies at Γ are without the shift of the longitudinal modes.", "The sums over the modes are given whether or not the crystal survives to each temperature, and leave out anharmonicity and thermal expansion.", "An instability between the calculated wavevectors could be missed, as could a weak one to a uniform strain.", "The Debye temperature is that of a Debye spectrum with the same mean frequency, and can lie far from the usual one, which rests on the sound waves.", "The dispersion's lines are in the reciprocal axes of the conventional cell, and run from Γ up to the wave that doubles the primitive cell. A point with * is interpolated, which is least sure for the lowest branches, and can make a real mode imaginary. At ζ = 0 the longitudinal modes have their shift for that direction.", "Wavevectors q are in the reciprocal axes of the conventional cell.", "The values leave out spin–orbit coupling.", "The remaining notes are on the crystal's structure and ground state.", "The gap in r²SCAN is typically 20 to 30% too narrow, by our tests."], "values": {"has_imaginary_modes": false, "highest_frequency_cm-1": 790, "optical_frequencies_at_gamma_cm-1": [123, 128, 138, 144, 154, 164, 166, 228, 252, 262, 279, 282, 308, 312, 323, 328, 338, 373, 381, 393, 406, 457, 480, 484, 526, 550, 580, 591, 632, 654, 678, 694, 737], "highest_longitudinal_frequency_at_gamma_cm-1": 790, "frequencies_at_zone_boundary_cm-1": {"q = (1/2, 0, 0)": [81, 94, 107, 114, 128, 153, 179, 192, 196, 199, 227, 243, 249, 256, 269, 286, 296, 326, 336, 365, 379, 400, 444, 468, 478, 507, 512, 534, 540, 562, 574, 620, 668, 698, 727, 788], "q = (0, 0, 1/2)": [85, 88, 108, 111, 134, 143, 179, 182, 188, 212, 214, 232, 243, 255, 277, 284, 346, 350, 385, 386, 398, 400, 428, 434, 474, 482, 490, 497, 586, 590, 631, 634, 675, 681, 722, 725], "q = (0, 1/2, 0)": [86, 88, 97, 99, 134, 141, 175, 186, 194, 211, 215, 237, 258, 263, 276, 279, 316, 323, 380, 384, 384, 392, 441, 446, 495, 499, 512, 516, 579, 584, 608, 611, 675, 688, 715, 719], "q = (1/2, 0, 1/2)": [92, 94, 122, 125, 132, 136, 168, 190, 198, 210, 225, 231, 248, 250, 305, 310, 344, 348, 384, 388, 418, 423, 453, 457, 466, 471, 485, 492, 575, 577, 582, 584, 668, 672, 743, 746], "q = (1/2, 1/2, 0)": [99, 101, 112, 117, 137, 148, 160, 181, 196, 212, 228, 238, 270, 277, 288, 292, 345, 348, 377, 380, 416, 420, 459, 466, 490, 496, 530, 535, 538, 546, 557, 561, 675, 680, 735, 738], "q = (1/2, 1/2, 1/2)": [105, 105, 107, 115, 115, 123, 130, 133, 219, 240, 244, 250, 291, 297, 299, 305, 378, 384, 386, 386, 462, 466, 472, 473, 494, 497, 503, 507, 537, 540, 545, 546, 692, 696, 697, 700], "q = (0, 1/2, 1/2)": [107, 107, 117, 119, 151, 153, 154, 182, 185, 200, 210, 224, 279, 285, 291, 297, 379, 381, 386, 387, 434, 438, 440, 444, 489, 492, 495, 497, 572, 574, 577, 578, 694, 701, 703, 704]}, "dispersion_cm-1": {"(ζ, 0, 0)": {"ζ = 0": [0, 0, 0, 123, 128, 138, 144, 155, 164, 167, 251, 261, 277, 281, 297, 308, 312, 324, 328, 338, 373, 382, 406, 457, 480, 484, 507, 548, 580, 591, 632, 652, 656, 678, 694, 790], "ζ = 1/4*": [47, 59, 101, 123, 127, 135, 154, 169, 177, 178, 246, 254, 266, 271, 282, 294, 301, 329, 337, 363, 370, 389, 408, 463, 480, 499, 509, 549, 566, 574, 600, 630, 661, 689, 716, 789], "ζ = 1/2": [81, 94, 107, 114, 128, 153, 179, 192, 196, 199, 227, 243, 249, 256, 269, 286, 296, 326, 336, 365, 379, 400, 444, 468, 478, 507, 512, 534, 540, 562, 574, 620, 668, 698, 727, 788]}, "(0, ζ, 0)": {"ζ = 0": [0, 0, 0, 126, 130, 138, 144, 156, 165, 184, 228, 252, 263, 280, 283, 308, 318, 326, 329, 373, 381, 393, 406, 417, 480, 484, 526, 550, 580, 583, 632, 654, 678, 680, 694, 737], "ζ = 1/4*": [49, 50, 105, 120, 124, 138, 152, 158, 183, 201, 233, 248, 262, 272, 282, 290, 313, 328, 352, 377, 394, 406, 408, 420, 472, 488, 520, 560, 565, 591, 620, 627, 677, 690, 699, 731], "ζ = 1/2": [86, 88, 97, 99, 134, 141, 175, 186, 194, 211, 215, 237, 258, 263, 276, 279, 316, 323, 380, 384, 384, 392, 441, 446, 495, 499, 512, 516, 579, 584, 608, 611, 675, 688, 715, 719]}, "(0, 0, ζ)": {"ζ = 0": [0, 0, 0, 123, 128, 138, 144, 154, 164, 166, 228, 254, 269, 280, 308, 311, 316, 324, 331, 339, 374, 392, 406, 457, 477, 483, 526, 550, 580, 591, 608, 654, 678, 682, 714, 737], "ζ = 1/4*": [49, 57, 99, 125, 129, 136, 150, 166, 170, 182, 233, 249, 257, 274, 286, 298, 336, 339, 347, 367, 382, 394, 409, 451, 470, 486, 511, 530, 583, 592, 614, 649, 676, 682, 716, 734], "ζ = 1/2": [85, 88, 108, 111, 134, 143, 179, 182, 188, 212, 214, 232, 243, 255, 277, 284, 346, 350, 385, 386, 398, 400, 428, 434, 474, 482, 490, 497, 586, 590, 631, 634, 675, 681, 722, 725]}}, "density_of_states": {"bin_width_cm-1": 40, "percent_of_modes": [0, 1, 8, 9, 6, 7, 7, 6, 4, 8, 6, 6, 7, 4, 6, 2, 3, 5, 3, 1]}, "mean_frequency_cm-1": 369, "mean_frequency_by_element_cm-1": {"Hf": 163, "Zr": 232, "O": 463}, "debye_temperature_of_the_mean_frequency_K": 708, "widest_gap_cm-1": 0, "zero_point_energy_meV_per_atom": 68.6, "vibrational_free_energy_meV_per_atom": {"50 K": 68, "100 K": 67, "200 K": 59, "298 K": 44, "600 K": -39, "1000 K": -204}, "vibrational_entropy_J_per_K_mol_atoms": {"50 K": 1.0, "100 K": 4.2, "200 K": 11.6, "298 K": 18.4, "600 K": 33.2, "1000 K": 45.3}, "isochoric_heat_capacity_J_per_K_mol_atoms": {"50 K": 2.5, "100 K": 7.2, "200 K": 14.7, "298 K": 18.8, "600 K": 23.0, "1000 K": 24.2}, "isochoric_specific_heat_at_298_K_J_per_g_K": 0.299, "mean_on_site_force_constant_N_per_m": {"Hf": 359, "Zr": 348, "O": 225}, "rms_displacement_along_one_axis_at_298_K_Å": {"Hf": 0.053, "Zr": 0.054, "O": 0.069}, "rms_displacement_along_one_axis_at_0_K_Å": {"Hf": 0.027, "Zr": 0.031, "O": 0.052}, "rms_displacement_by_axis_at_298_K_Å": {"Hf": {"a": 0.053, "b": 0.053, "c": 0.052}, "Zr": {"a": 0.054, "b": 0.055, "c": 0.053}, "O": {"a": 0.068, "b": 0.071, "c": 0.067}}}, "structure": {"cell": {"a": 5.041, "b": 5.069, "c": 5.256, "alpha": 90.09, "beta": 90.01, "gamma": 90.15}, "sites": [["Hf", "1a", 0, 0, 0], ["Hf", "1a", 0, 0.5007, 0.4353], ["Hf", "1a", 0.5346, 0.5004, 0.9356], ["Zr", "1a", 0.5329, 0.0008, 0.4989], ["O", "1a", 0.1954, 0.1417, 0.3358], ["O", "1a", 0.2008, 0.6429, 0.1035], ["O", "1a", 0.3369, 0.1406, 0.8374], ["O", "1a", 0.3373, 0.6371, 0.6027], ["O", "1a", 0.7301, 0.2514, 0.1981], ["O", "1a", 0.7312, 0.7498, 0.2353], ["O", "1a", 0.8069, 0.2504, 0.7001], ["O", "1a", 0.8076, 0.7491, 0.7367]], "relaxed_in": "r²SCAN", "starting_structure": "an ordered model of a disordered alloy, made by putting other elements into a structure from the Materials Project or the Crystallography Open Database and relaxing it with the learned potential PET-OMat"}, "ground_state": {"method": "r²SCAN", "program": "dft", "energy_above_hull_meV_per_atom": 20, "magnetic_order": "none"}, "notes_on_the_results": {"notes": ["The zone's boundary is listed only where a wave doubles the cell. The softest mode there has 80% of its kinetic energy on Hf and 12% on O, and moves the atoms mostly along b.", "The spectrum has no gap wider than 6 cm⁻¹."]}, "run_times": {"this_property": ["r²SCAN single point, 73 runs (12 atoms, 96 k-points): 15 to 29 s each on 4 vCPUs (AMD EPYC), summing to 26 min.", "r²SCAN single point, 396 runs: from 9 s (24 atoms, 48 k-points) to 48 s (48 atoms, 24 k-points) on 16 vCPUs (AMD EPYC), summing to 2.3 h.", "r²SCAN DFPT permittivity and Born charges with their ground state (12 atoms, 90 k-points, further k-points of its own for the field's response): 11 s on 16 vCPUs (AMD EPYC).", "phonopy, phonon spectrum and thermal properties from given force constants (12 atoms): 8 s on 4 vCPUs (AMD EPYC).", "phonopy, phonon density of states from given force constants (12 atoms): 4 s on 4 vCPUs (AMD EPYC).", "phonopy, phonon dispersion from given force constants (12 atoms): 2 s on 4 vCPUs (AMD EPYC).", "Together these used 39 vCPU-hours."]}}